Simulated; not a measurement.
{"formula": "Ba5Sb2O2", "space_group": "P4/mmm", "property": "orbital make-up of the electronic states", "method": {"name": "r²SCAN+rVV10, with Löwdin's projections of the states", "program": "our DFT code", "known_error": "In our tests on 61 crystals, our DFT code and VASP agreed within 0.05 eV on a centre and 1 point on a share nine times in ten, but another choice of orbitals often changes a share by 10 to 60% of itself, and typically moves a centre by 0.1 eV, or by 0.3 for an early metal's d and 0.7 for a metal's p."}, "notes": ["Our DFT code projects the states on free atoms' orbitals, made orthogonal by Löwdin's method, and our own script averages over energy, so counts and shares are approximate.", "A shell's centre is the mean energy of the middle 80% of its filled states, over all its element's atoms, and its marks are the means around their 10% and 90% points. Its count includes its share of the bonds, so a formally empty shell has one too.", "What a shell has below the lowest energy that is counted, as in the 2s bands of N, O and F, is left out, so its count can be short.", "Energies are from the valence-band top, and states are counted down to −12 eV, or −17 for Ba 5p and Sb 5s. A shell may have gaps between its marks, so its centre is a mean and needn't be a level. Weight in a distant band can pull a mark far out, and the centre too.", "The shares of the highest filled and the lowest empty state are means over any states that are degenerate with them. Those within 0.3 eV can differ, since a flatter band nearby can outweigh that state.", "The rest of the states lies in shells that aren't named, such as most elements' outer s, or in no orbital, as between the atoms. Most metals' empty p shells aren't projected on, so their neighbours' counts and shares take in part of that weight.", "The empty d shell of Ba is projected on for the shares, and not for the counts.", "The d shell of Ba is wide enough to take in part of the neighbours' states, so its weight in the filled states can be too high.", "These states are calculated without spin–orbit coupling, which would split Ba 5p and Sb 5p.", "The remaining notes are on the crystal's structure and ground state.", "Without spin–orbit coupling, a narrow gap in r²SCAN+rVV10 of a compound of Sb, Te, Hg or Tl can be too wide as well as too narrow.", "With spin–orbit coupling a gap in r²SCAN+rVV10 is usually too narrow, so it needn't be nearer the real one than the gap without."], "values": {"filled_shells": {"Ba 5p": {"electrons_per_atom": 5.9, "centre_eV": -13.15, "lower_mark_eV": -13.7, "upper_mark_eV": -12.6}, "Sb 5s": {"electrons_per_atom": 1.8, "centre_eV": -7.8, "lower_mark_eV": -8.0, "upper_mark_eV": -7.7}, "Sb 5p": {"electrons_per_atom": 4.8, "centre_eV": -0.99, "lower_mark_eV": -1.6, "upper_mark_eV": -0.5}, "O 2p": {"electrons_per_atom": 5.3, "centre_eV": -2.49, "lower_mark_eV": -3.1, "upper_mark_eV": -1.8}}, "shares_within_0.3_eV_of_the_valence_band_top_percent": {"Sb 5p": 83, "Ba 5d": 12, "O 2p": 1, "the rest": 4}, "shares_within_0.3_eV_of_the_conduction_band_bottom_percent": {"Ba 5d": 89, "Sb 5p": 5, "Sb 5s": 1, "the rest": 4}, "shares_of_the_highest_filled_state_percent": {"Sb 5p": 95, "the rest": 4}, "shares_of_the_lowest_empty_state_percent": {"Ba 5d": 95, "Sb 5s": 2, "the rest": 4}}, "structure": {"cell": {"a": 5.334, "c": 10.475}, "sites": [["Ba", "1a", 0, 0, 0], ["Ba", "4i", 0, 0.5, 0.2817], ["Sb", "1c", 0.5, 0.5, 0], ["Sb", "1d", 0.5, 0.5, 0.5], ["O", "2g", 0, 0, 0.2432]], "relaxed_in": "r²SCAN+rVV10", "starting_structure": "a calculated one from the Alexandria database"}, "ground_state": {"method": "r²SCAN+rVV10", "program": "our DFT code", "energy_above_hull_meV_per_atom": 42, "magnetic_order": "none"}, "notes_on_the_results": {"notes": ["The highest energy at which Ba 5p holds most of the states is −12.23 eV, and the next band begins 4.05 eV above that."]}, "run_times": {"this_property": ["Our DFT code, r²SCAN+rVV10 single point with density of states, 2 runs (9 atoms, 108 k-points, 726-point k-mesh for the density of states): 13 to 15 s each on 16 vCPUs (AMD EPYC).", "Of these, the runs added for the analysis of the shells (methods run: r²SCAN+rVV10) used 4.0 vCPU-minutes.", "Of these, the runs added for the analysis of the band edges (methods run: r²SCAN+rVV10) used 3.5 vCPU-minutes.", "A calculation may also rest on runs that weren't added for it."]}}